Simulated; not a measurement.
{"formula": "AuInO2", "space_group": "R-3m", "property": "Seebeck coefficient against doping and temperature", "of": {"carriers": "holes"}, "method": {"name": "Boltzmann equation at a constant relaxation time, on HSE06's bands with spin–orbit coupling, as our own script fitted them to its levels and r²SCAN's", "program": "The DFT code and BoltzTraP2 26.3.1", "known_error": "In our tests on 16 doped crystals with gaps under 1 eV in r²SCAN, it missed 66 measured coefficients by 20 μV/K in the median, and nine in ten by under 70."}, "notes": ["BoltzTraP2 interpolated the bands from 538 k-points that symmetry leaves distinct, and misses further points near the edges by about 1 meV.", "Each mass is that of one parabolic band with as many holes and the same conductivity or Seebeck coefficient. Those are of the holes alone, and count the undoped crystal's own among them.", "The values without an axis are for grains of all orientations side by side.", "While one sign of carrier conducts, the coefficient depends on how the relaxation time changes with energy, and not on its length. The second set of values has scattering in proportion to the density of states, which in doped crystals missed measurements by more, nearly always falling short, and sometimes had the wrong sign.", "Doping only moves the Fermi level in the static crystal's bands, which is crude at 10²¹ per cm³. Phonon drag and polarons are left out, and whether the crystal can be so doped or so heated isn't calculated.", "The remaining notes are on the crystal's structure and ground state.", "The gap of an oxide of Zn, Cd, In or tetravalent Sn in r²SCAN is often half the real one."], "caution": "Some of these results are doubtful; see the notes after them.", "values": {"net_doping_per_cm3": [1e+18, 1e+19, 1e+20, 1e+21], "seebeck_coefficient_microvolt_per_K": {"300 K": [653, 456, 265, 118], "600 K": [764, 566, 370, 186], "900 K": [435, 605, 414, 220]}, "seebeck_coefficient_with_scattering_by_density_of_states_microvolt_per_K": {"300 K": [572, 374, 185, 45], "600 K": [686, 500, 306, 148], "900 K": [-478, 436, 389, 217]}, "seebeck_coefficient_by_axis_microvolt_per_K": {"a": {"300 K": [654, 456, 266, 120], "600 K": [766, 568, 372, 188], "900 K": [521, 609, 416, 222]}, "c": {"300 K": [639, 442, 250, 92], "600 K": [724, 528, 331, 142], "900 K": [-236, 521, 366, 169]}}, "conductivity_over_relaxation_time_1e18_per_ohm_m_s": {"300 K": [0.046, 0.46, 4.5, 36], "600 K": [0.035, 0.35, 3.4, 31], "900 K": [0.047, 0.3, 3.0, 28]}, "conductivity_over_relaxation_time_by_axis_1e18_per_ohm_m_s": {"a": {"300 K": [0.064, 0.64, 6.2, 51], "600 K": [0.049, 0.49, 4.9, 44], "900 K": [0.063, 0.43, 4.3, 40]}, "c": {"300 K": [0.0095, 0.095, 0.91, 6.6], "600 K": [0.0059, 0.058, 0.57, 4.6], "900 K": [0.016, 0.043, 0.41, 3.5]}}, "undoped_seebeck_coefficient_microvolt_per_K": {"600 K": -142, "900 K": -109}, "undoped_seebeck_coefficient_with_scattering_by_density_of_states_microvolt_per_K": {"600 K": -776, "900 K": -520}, "undoped_seebeck_coefficient_by_axis_microvolt_per_K": {"a": {"600 K": 16, "900 K": 7}, "c": {"600 K": -685, "900 K": -500}}, "undoped_conductivity_over_relaxation_time_1e18_per_ohm_m_s": {"600 K": 0.0011, "900 K": 0.043}, "undoped_conductivity_over_relaxation_time_by_axis_1e18_per_ohm_m_s": {"a": {"600 K": 0.0013, "900 K": 0.05}, "c": {"600 K": 0.00074, "900 K": 0.03}}, "undoped_carriers_of_each_sign_per_cm3": {"600 K": 1.1e+16, "900 K": 4.7e+17}, "fermi_level_below_the_valence_band_top_eV": {"300 K": [-0.13, -0.07, -0.01, 0.08], "600 K": [-0.33, -0.21, -0.09, 0.05], "900 K": [-0.54, -0.37, -0.19, 0.0]}, "conductivity_mass_in_electron_masses": {"300 K": [0.61, 0.62, 0.63, 0.78], "600 K": [0.81, 0.81, 0.82, 0.91], "900 K": [0.94, 0.94, 0.95, 1.0]}, "seebeck_mass_in_electron_masses": {"300 K": [3.4, 3.5, 3.6, 4.4], "600 K": [4.1, 4.1, 4.1, 4.2], "900 K": [3.9, 3.9, 3.9, 3.8]}, "highest_power_factor_over_relaxation_time_1e10_W_per_m_K2_s": {"300 K": 50, "600 K": 110, "900 K": 140}, "doping_at_that_power_factor_per_cm3": {"300 K": 1e+21, "600 K": 1e+21, "900 K": 1e+21}, "seebeck_coefficient_at_that_power_factor_microvolt_per_K": {"300 K": 118, "600 K": 186, "900 K": 220}, "gap_of_these_bands_eV": 0.95}, "structure": {"cell": {"a": 3.32, "c": 18.549}, "sites": [["Au", "3a", 0, 0, 0], ["In", "3b", 0, 0, 0.5], ["O", "6c", 0, 0, 0.1105]], "relaxed_in": "r²SCAN", "starting_structure": "a calculated one from the Open Quantum Materials Database"}, "ground_state": {"method": "r²SCAN", "program": "dft", "energy_above_hull_meV_per_atom": 26, "magnetic_order": "none"}, "notes_on_the_results": {"notes": ["The bands are r²SCAN's, corrected by a fit to HSE06's own levels at 64 k-points. Near the edges the fit misses a point that is left out of it by about 2 meV, on average.", "The bands have a gap of 0.95 eV, against a gap of 0.20 eV in r²SCAN with spin–orbit coupling.", "Within 0.3 eV of their top, the valence bands have maxima at the zone-boundary point k = (0, 0.5, 1) (3 valleys). Here k is in the reciprocal axes of the conventional cell. Valleys with a barrier of under 15 meV between them count as one.", "The undoped crystal's own electrons and holes change the coefficient by 10 μV/K or more up to 10¹⁸ per cm³ at 900 K, and the second set's often at heavier doping and lower temperature too. Those values hang on the gap, and on giving electrons and holes the same relaxation time.", "The undoped values hang on the gap, and the coefficient above all on the assumption that electrons and holes have the same relaxation time. At 600 K they hold only for a perfect crystal, since a real one's defects can outnumber so few carriers. At 600 K the coefficient can be tens of μV/K off, since the sums count no state over 18 kT from the Fermi level. At 300 K the gap is too wide for the sums to give them.", "The highest power factor is sought among the dopings of 10¹⁷ to 10²¹ per cm³ that give the coefficient the carriers' own sign, and leave the Fermi level within 0.5 eV of the gap. At 300, 600 and 900 K it is still rising at one of those limits."]}, "run_times": {"this_property": ["r²SCAN+SOC single point with band energies, 4 runs (4 atoms, 432 k-points): from 8 s (bands at 28 k-points) to 33 s (bands at 80 k-points) on 4 vCPUs (Intel Xeon), summing to 73 s.", "r²SCAN+SOC single point with band energies, 2 runs (4 atoms, 432 k-points): 12 s (bands at 258 k-points) and 15 s (bands at 225 k-points) on 16 vCPUs (Intel Xeon).", "Gaussian-process model of a hybrid's correction to the bands, 3 runs: 1 s each on 4 vCPUs (AMD EPYC), summing to 3 s.", "HSE06+SOC single point with band energies, 2 runs (4 atoms, 196 k-points, light settings): 25 s (bands at 20 k-points) and 36 s (bands at 16 k-points) on 16 vCPUs (AMD EPYC).", "BoltzTraP2, band interpolation and Boltzmann transport (4 atoms, 2 bands, 538 irreducible k-points): 5 s on 4 vCPUs (AMD EPYC).", "BoltzTraP2, band interpolation and search for valleys (4 atoms, 2 bands, 538 irreducible k-points): 4 s on 4 vCPUs (AMD EPYC).", "Together these used 29 vCPU-minutes."]}}